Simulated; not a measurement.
{"formula": "YN", "space_group": "Fm-3m", "property": "point defect", "of": {"defect": "S on N's site"}, "method": {"name": "r²SCAN supercell at one k-point, searched from several starting structures in PBEsol, corrected for its size, and set against HSE06's band edges", "program": "VASP 6.6.1, with our DFT code for the band edges and the permittivity, and pydefect 0.10.1 for the correction", "known_error": "Twenty donors' levels were 0.15 eV from measured ones on average, but the seven deeper than 0.1 eV were 0.4 off and the worst 1.4; formation energies were 0.5 eV off for Schottky and Frenkel pairs, nearly all in halides, and a like calculation of neutral oxygen vacancies was 0.8 eV off."}, "notes": ["Charges from +1 to −1 were calculated, in a supercell of 54 atoms whose images lie 10.4 Å apart. There, at one mean-value k-point, away from Γ, VASP relaxed seven defect structures with PBEsol, and then, with r²SCAN, the best at each charge that the defect held. A relaxation stops, often at its first step in the second functional, once it is predicted to gain under 4 meV more in the first or 8 meV in the second, and that gain is counted. One that runs out of steps may have up to 50 meV left. The size correction (after Kumagai and Oba) uses a static permittivity of 79.", "Only the nearest neighbours are listed, so longer bonds may be left out."], "caution": "Some of these results are doubtful; see the notes after them.", "values": {"host_band_gap_eV": 1.1, "stable_charges": [1, 0], "further_charges_may_be_stable": true, "transition_levels": [{"charges": "+1/0", "above_valence_band_eV": 1.1, "below_conduction_band_eV": 0.0, "kind": "shallow donor"}], "formation_energy_with_fermi_level_at_valence_band_top_eV": {"+1": -0.68, "0": 0.41}, "formation_energy_with_fermi_level_in_mid_gap_eV": -0.14, "growth_for_these_energies": {"favours_the_defect": "most", "chemical_potentials_from_elements_at_0_K_eV": {"S": -4.48, "N": -3.86}, "in_equilibrium_with": ["solid Y₃N₂S from OQMD"]}}, "structure": {"cell": {"a": 4.896}, "sites": [["Y", "4a", 0, 0, 0], ["N", "4b", 0.5, 0.5, 0.5]], "relaxed_in": "r²SCAN", "starting_structure": "a measured one from the Crystallography Open Database"}, "ground_state": {"method": "r²SCAN", "program": "our DFT code", "energy_above_hull_meV_per_atom": 0, "magnetic_order": "none"}, "notes_on_the_results": {"notes": ["Aligned by the mean electrostatic potential, HSE06's valence-band top lies 0.49 eV below r²SCAN's, and its conduction-band bottom 0.02 eV above r²SCAN's, whose gap is 0.59 eV with the supercell's settings. Unless it is said below, a deep level stays put while those edges move, so its depth changes by that edge's shift.", "The level (+1/0) is shallow: no deeper state of its electron was found by a search that began in PBEsol, and a hydrogen-like model with a calculated band mass of 0.23 free-electron masses binds it by under 0.01 eV.", "At a charge of +1, it has 6 Y at 2.61 Å, where N had 6 Y at 2.45 Å.", "At a charge of −1 the extra electrons spread widely from each of the search's usual starting structures that settled in PBEsol, whose conduction band lies too low. So three distorted starting structures were relaxed again at a k-point where that band lies 0.46 eV higher. None gave a settled structure with those electrons localised in the gap. A DX centre isn't ruled out.", "N₂ is taken as no richer than at 1000 K and 1 bar, and all else is at 0 K. With the Fermi level less than 0.68 eV above the valence-band top its energy is below zero, so it would form until it had pushed the Fermi level back.", "The remaining notes are on the crystal's structure and ground state.", "At its size, the gap in r²SCAN is typically 20 to 40% too narrow, by our tests, and can be under half the real one."]}, "run_times": {"this_property": ["Our DFT code, r²SCAN single point (2 atoms, 7×7×7 k-mesh): 4 s on 4 vCPUs (AMD EPYC).", "Our DFT code, HSE06 single point (2 atoms, 8×8×8 k-mesh): 4 s on 16 vCPUs (AMD EPYC).", "Our DFT code, r²SCAN single point with band energies (2 atoms, 9×9×9 k-mesh, bands at 4 k-points): 7 s on 4 vCPUs (Intel Xeon).", "Our DFT code, r²SCAN DFPT Γ-point phonons, permittivity and Born charges with their ground state (2 atoms, 9×9×9 k-mesh, 15×15×15 k-mesh for the density and further k-points of its own for the field's response): 22 s on 4 vCPUs (Intel Xeon).", "pydefect, finite-size charge corrections, 6 runs: 2 to 3 s each on 4 vCPUs (AMD EPYC), summing to 14 s.", "Its runs, timed or not, include those on the perfect crystal, and any on an element, but not those behind its hull of competing phases."]}}